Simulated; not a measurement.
{"formula": "BiTe", "space_group": "P-3m1", "property": "Seebeck coefficient against doping and temperature", "of": {"carriers": "electrons"}, "method": {"name": "Boltzmann equation at a constant relaxation time, on HSE06's bands with spin–orbit coupling, as our own script fitted them to its levels and r²SCAN's", "program": "The DFT code and BoltzTraP2 26.3.1", "known_error": "In our tests on five undoped semimetals at 300 K, it had the wrong sign in two, and missed the measured coefficients by 8 to 79 μV/K, while it gave another, Fe₂VAl, a false gap of about 1 eV. In later tests with the DFT code on ScAs and WSi₂, whose bands overlap by over 1 eV, it had the right signs, and missed their small coefficients by up to 7 μV/K. In our tests on 16 doped crystals with gaps under 1 eV in r²SCAN, it missed 66 measured coefficients by 20 μV/K in the median, and nine in ten by under 70. Our checks add no k-points between the lines that a note describes, so a value can occasionally be off by several times what they show, above all where many bands cross near an edge, as in a supercell."}, "notes": ["Each mass is that of one parabolic band with as many electrons and the same conductivity or Seebeck coefficient. Those are of the electrons alone, and count the undoped crystal's own among them.", "The values without an axis are for grains of all orientations side by side.", "While one sign of carrier conducts, the coefficient depends on how the relaxation time changes with energy, and not on its length. The second set of values has scattering in proportion to the density of states, which in doped crystals missed measurements by more, nearly always falling short, and sometimes had the wrong sign. Among undoped semimetals it had the measured sign in CoSi, NbP, NbAs, TaAs and ScAs, but on r²SCAN's bands not in Fe₂VAl.", "Doping only moves the Fermi level in the static crystal's bands, which is crude at 10²¹ per cm³. Phonon drag and polarons are left out, and whether the crystal can be so doped or so heated isn't calculated."], "caution": "Some of these results are doubtful; see the notes after them.", "values": {"net_doping_per_cm3": [1e+18, 1e+19, 1e+20, 1e+21], "seebeck_coefficient_microvolt_per_K": {"300 K": [40, 30, -50, -28], "600 K": [5, -1, -61, -50], "900 K": [-34, -38, -70, null]}, "seebeck_coefficient_with_scattering_by_density_of_states_microvolt_per_K": {"300 K": [17, 13, -35, 20], "600 K": [-19, -21, -42, 17], "900 K": [-36, -37, -45, 6]}, "seebeck_coefficient_by_axis_microvolt_per_K": {"a": {"300 K": [44, 34, -50, -24], "600 K": [10, 4, -55, -44], "900 K": [-25, -28, -60, -63]}, "c": {"300 K": [-17, -23, -50, -44], "600 K": [-65, -72, -126, null], "900 K": [-135, -138, -165, null]}}, "conductivity_over_relaxation_time_1e18_per_ohm_m_s": {"300 K": [7.2, 7.0, 8.3, 64], "600 K": [11, 11, 12, 60], "900 K": [15, 15, 16, 54]}, "conductivity_over_relaxation_time_by_axis_1e18_per_ohm_m_s": {"a": {"300 K": [10, 9.7, 11, 76], "600 K": [15, 15, 16, 72], "900 K": [20, 20, 22, 66]}, "c": {"300 K": [1.5, 1.5, 2.0, 39], "600 K": [2.3, 2.3, 3.1, 35], "900 K": [3.8, 3.9, 4.9, null]}}, "undoped_seebeck_coefficient_microvolt_per_K": {"300 K": 41, "600 K": 5, "900 K": -34}, "undoped_seebeck_coefficient_with_scattering_by_density_of_states_microvolt_per_K": {"300 K": 18, "600 K": -19, "900 K": -36}, "undoped_seebeck_coefficient_by_axis_microvolt_per_K": {"a": {"300 K": 45, "600 K": 11, "900 K": -24}, "c": {"300 K": -17, "600 K": -64, "900 K": -134}}, "undoped_conductivity_over_relaxation_time_1e18_per_ohm_m_s": {"300 K": 7.2, "600 K": 11, "900 K": 15}, "undoped_conductivity_over_relaxation_time_by_axis_1e18_per_ohm_m_s": {"a": {"300 K": 10, "600 K": 15, "900 K": 20}, "c": {"300 K": 1.5, "600 K": 2.3, "900 K": 3.8}}, "undoped_carriers_of_each_sign_per_cm3": {"300 K": 2.6e+19, "600 K": 6.4e+19, "900 K": 1.1e+20}, "fermi_level_above_the_conduction_band_bottom_eV": {"300 K": [0.02, 0.03, 0.09, 0.41], "600 K": [0.03, 0.04, 0.09, 0.39], "900 K": [0.04, 0.04, 0.08, 0.36]}, "conductivity_mass_in_electron_masses": {"300 K": [0.3, 0.31, 0.38, 0.44], "600 K": [0.37, 0.37, 0.38, 0.47], "900 K": [0.4, 0.4, 0.4, 0.52]}, "seebeck_mass_in_electron_masses": {"300 K": [0.7, 0.69, 0.63, 0.95], "600 K": [0.73, 0.73, 0.76, 0.84], "900 K": [0.78, 0.78, 0.79, null]}, "highest_power_factor_over_relaxation_time_1e10_W_per_m_K2_s": {"300 K": 7.8, "600 K": 19, "900 K": null}, "doping_at_that_power_factor_per_cm3": {"300 K": 3e+20, "600 K": 4e+20, "900 K": null}, "seebeck_coefficient_at_that_power_factor_microvolt_per_K": {"300 K": -64, "600 K": -82, "900 K": null}, "with_a_coefficient_of_at_least_100_microvolt_per_K": {"highest_power_factor_over_relaxation_time_1e10_W_per_m_K2_s": {"900 K": null}, "doping_at_that_power_factor_per_cm3": {"900 K": null}, "seebeck_coefficient_at_that_power_factor_microvolt_per_K": {"900 K": null}}, "overlap_of_these_bands_eV": 0.06}, "structure": {"cell": {"a": 4.422, "c": 24.746}, "sites": [["Bi", "2c", 0, 0, 0.1277], ["Bi", "2d", "1/3", "2/3", 0.2911], ["Bi", "2d", "1/3", "2/3", 0.5335], ["Te", "2c", 0, 0, 0.3604], ["Te", "2d", "1/3", "2/3", 0.0593], ["Te", "2d", "1/3", "2/3", 0.7902]], "relaxed_in": "r²SCAN+rVV10", "starting_structure": "a measured one from the Crystallography Open Database"}, "ground_state": {"method": "r²SCAN+rVV10", "program": "dft", "energy_above_hull_meV_per_atom": null, "magnetic_order": "none"}, "notes_on_the_results": {"notes": ["The bands are r²SCAN's, corrected by a fit to HSE06's own levels at 46 k-points. Near the edges the fit misses a point that is left out of it by about 9 meV, on average.", "The bands have an overlap of 0.06 eV, against an overlap of 0.06 eV in r²SCAN with spin–orbit coupling. A narrow gap or an overlap can change much with the method, and these results with it. HSE06 was made self-consistent on a thin k-mesh, which can widen a narrow gap by about 0.05 eV.", "The sums count the calculated bands' states within 1.2 eV of the band edges, with BoltzTraP2's limit on the Fermi function's argument (fd._FD_XMAX) set to 60. For the second set, our script finds the mean squared velocity at each energy in bins of 0.005 meV, on up to eight randomly shifted k-meshes.", "BoltzTraP2 interpolated the bands from 1,451 k-points that symmetry leaves distinct, and misses further points near the edges by about 1 meV. The crystal's lattice planes lie up to 24.7 Å apart, so each k-point near a band edge was put on a line of 16 across the zone, at right angles to those planes. As a check, the sums were repeated with lines of half as many, and with a Fourier series that is smoother from one line to the next, and on a coarser mesh of the interpolated bands, each time with other random shifts. That changes the given tables of Seebeck coefficients and conductivities by 4% or less, with a coefficient's size taken as at least 86 μV/K and at most 500. Any that it changes by over 5%, or doesn't give, is null, as is an axis's coefficient wherever its conductivity is. So is any mass or power factor that rests on one, or itself changes by over 10%, or whose best doping isn't settled.", "If the real crystal has a gap, even HSE06 may leave it too narrow or closed, since the structure was relaxed without one, which can move the bonds that set it.", "The undoped crystal's own electrons and holes change the coefficient by 10 μV/K or more up to 10²⁰ per cm³ at 300 K, up to 10²⁰ at 600 K and up to 10²⁰ at 900 K, and the second set's often at heavier doping and lower temperature too. Those values, of which some even have their sign reversed, hang on the overlap, and on giving electrons and holes the same relaxation time.", "The undoped values hang on the overlap, and the coefficient above all on the assumption that electrons and holes have the same relaxation time. At 600 K the two sets disagree even in its sign, so the bands alone don't settle it.", "The highest power factor is sought among the dopings of 10¹⁷ to 10²¹ per cm³ that give the coefficient the carriers' own sign, and leave the Fermi level within 0.5 eV of the overlap. At 300 and 600 K its coefficient is under 100 μV/K in size, so the carriers' own conduction of heat would leave a poor thermoelectric.", "The remaining notes are on the crystal's structure and ground state.", "The ground state's bands, in r²SCAN+rVV10, touch or overlap only slightly, and that functional can close a real gap.", "Spin–orbit coupling takes the ground state's density of states at the Fermi level from 0.02 to 0.07 per eV per atom."]}, "run_times": {"this_property": ["r²SCAN single point, 2 runs (12 atoms): 7 s (25 k-points) and 16 s (144 k-points) on 4 vCPUs (AMD EPYC).", "r²SCAN single point with band energies, 2 runs (12 atoms, 98 k-points): 10 s (bands at 39 k-points) and 37 s (bands at 232 k-points) on 16 vCPUs (AMD EPYC).", "r²SCAN single point with band energies, 2 runs (12 atoms, 98 k-points): 15 s (bands at 15 k-points) and 16 s (bands at 22 k-points) on 4 vCPUs (AMD EPYC).", "r²SCAN+SOC single point with band energies, 25 runs (12 atoms, 98 k-points): from 17 s (bands at 1 k-point) to 5.7 min (bands at 78 k-points) on 16 vCPUs, summing to 47 min.", "Gaussian-process model of a hybrid's correction to the bands, 4 runs: 1 to 2 s each on 4 vCPUs (AMD EPYC), summing to 6 s.", "HSE06+SOC single point with band energies, 7 runs (12 atoms, 16 k-points, bands at 6 k-points, light settings): 1.7 to 2.0 min each on 32 vCPUs (AMD EPYC), summing to 13 min.", "BoltzTraP2, band interpolation and Boltzmann transport, 4 runs (12 atoms, 12 bands): from 35 s (731 irreducible k-points) to 1.8 min (1,451 irreducible k-points) on 4 vCPUs (AMD EPYC), summing to 5.2 min.", "Together these used 20 vCPU-hours."]}}